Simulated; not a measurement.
{"formula": "CuBeGaSe3", "space_group": "Cm", "property": "point defect", "of": {"defect": "Cu vacancy"}, "method": {"name": "DD-RSH-CAM supercell at one k-point, with the atoms held where r²SCAN left them after a search in PBEsol, and corrected for its size", "program": "VASP 6.6.1, with our DFT code for the band gap and the permittivities, and pydefect 0.10.1 for the correction"}, "notes": ["Charges from +1 to −1 were calculated, in a supercell of 54 atoms whose images lie 11.5 Å apart. There, at one mean-value k-point, away from Γ, VASP relaxed six defect structures with PBEsol, and then, with r²SCAN, the best at each charge that the defect held. A relaxation stops, often at its first step in the second functional, once it is predicted to gain under 4 meV more in the first or 8 meV in the second, and that gain is counted. One that runs out of steps may have up to 50 meV left. The size correction (after Kumagai and Oba) uses a static permittivity of 9.7 to 10.3 by axis.", "The remaining notes are on the crystal's structure and ground state.", "r²SCAN puts Cu's and Ag's filled d levels too high, so such a compound's gap is typically 0.6 to 1.1 eV too narrow, and can close."], "caution": "Some of these results are doubtful; see the notes after them.", "values": {"stable_charges": null, "transition_levels": null}, "structure": {"cell": {"a": 12.736, "b": 3.841, "c": 5.482, "beta": 115.42}, "sites": [["Cu", "2a", 0, 0, 0], ["Be", "2a", 0.3395, 0, 0.3417], ["Ga", "2a", 0.6694, 0, 0.6829], ["Se", "2a", 0.1771, 0, 0.4139], ["Se", "2a", 0.4933, 0, 0.7338], ["Se", "2a", 0.8373, 0, 0.1153]], "relaxed_in": "r²SCAN", "starting_structure": "a calculated one, made by putting other elements into a structure from the Materials Project or the Crystallography Open Database and relaxing it with the learned potential PET-OMat"}, "ground_state": {"method": "r²SCAN", "program": "our DFT code", "energy_above_hull_meV_per_atom": 27, "magnetic_order": "none"}, "notes_on_the_results": {"notes": ["VASP then ran DD-RSH-CAM on two of the defect's structures and on the perfect cell, with the atoms held. Those are the states that were stable in r²SCAN or might become so, and the hybrid hasn't tested any other charge. The valence-band top is the perfect cell's highest level, moved by r²SCAN's step from its k-point to the true top, and the gap of 2.3 eV is DD-RSH-CAM's by our DFT code. DD-RSH-CAM's share of exact exchange falls from 100% at short range to 13% at long range, which is the inverse of the crystal's electronic permittivity, and is half way between at 0.4 Å. In our tests DD-RSH-CAM gives Cu₂O its measured gap, but makes those of CuCl, CuBr and CuI 0.5 to 0.8 eV too wide.", "Its levels in DD-RSH-CAM aren't settled, since at a charge of 0 a carrier has a wide orbital, which in so small a cell gains up to 0.2 eV too much by exchange with itself.", "Counting from the valence-band top, the study from r²SCAN's energies, in HSE06's gap of 1.8 eV, has (0/−1) not settled.", "These further numbers aren't settled. By DD-RSH-CAM's own states, at 0 and −1, (0/−1) lies 0.26 eV above the valence-band top. The energy of a hole in a wide orbital depends on the cell. At its one k-point, the perfect crystal's highest filled level lies 0.23 eV below the valence-band top, and the hole gains up to 0.23 eV by exchange with itself."], "on_the_method": {"known_error": "This sort of defect wasn't checked systematically, but donors' levels deeper than 0.1 eV were 0.4 eV from measured ones on average, and anion vacancies' 0.2 eV."}}, "run_times": {"this_property": ["Our DFT code, r²SCAN DFPT permittivity and Born charges with their ground state (6 atoms, 192 k-points, 1,296-point k-mesh for the density and further k-points of its own for the field's response): 89 s on 16 vCPUs (AMD EPYC).", "Our DFT code, RPA@r²SCAN dielectric matrix at one q-point with its ground state (6 atoms, 6 k-points, 1,087 empty bands, 150 eV screening cutoff): 31 s on 16 vCPUs (AMD EPYC).", "Our DFT code, DD-RSH-CAM single point (6 atoms, 135 k-points): 72 s on 16 vCPUs (AMD EPYC).", "Our DFT code, DD-RSH-CAM's screened stand-in single point with band energies (6 atoms, 135 k-points, bands at 4 k-points): 1.9 min on 16 vCPUs (AMD EPYC).", "Our DFT code, r²SCAN single point (6 atoms, 72 k-points): 5 s on 4 vCPUs (AMD EPYC 9R45).", "Our DFT code, HSE06 single point with band energies (6 atoms, 135 k-points, bands at 4 k-points): 91 s on 16 vCPUs (AMD EPYC).", "Our DFT code, r²SCAN single point with band energies (6 atoms, 144 k-points, bands at 4 k-points): 9 s on 4 vCPUs (AMD EPYC).", "Our DFT code, r²SCAN DFPT Γ-point phonons, permittivity and Born charges with their ground state (6 atoms, 192 k-points, 1,296-point k-mesh for the density and further k-points of its own for the field's response): 2.0 min on 16 vCPUs (AMD EPYC).", "pydefect, finite-size charge corrections, 9 runs: 2 to 3 s each on 4 vCPUs (AMD EPYC), summing to 20 s.", "Its runs, timed or not, include those on the perfect crystal, and the semilocal search for the defect's structures."]}}